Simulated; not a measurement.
{"formula": "ScAgIn2", "space_group": "P4/mmm", "property": "electric field gradients and quadrupole couplings", "method": {"name": "r²SCAN", "program": "dft", "known_error": "In our tests on 74 crystals, 83 quadrupole couplings of various elements lay typically 10% from the measured ones, and within 25% four times in five, though small ones can be far off."}, "notes": ["The gradients are for atoms at rest. Vzz is the tensor's principal value of largest size. A coupling is the size of eQVzz/h, for the isotope's tabulated quadrupole moment Q (Stone, IAEA, INDC(NDS)-0833, 2021).", "Spin–orbit coupling is left out, which can move the gradients at and beside In. In our tests it moved some heavy elements' by next to nothing, and Bi's in Bi₂Se₃ by over half."], "caution": "Some of these results are doubtful; see the notes after them.", "values": {"sites": {"Sc": {"Vzz_1e21_V_per_m2": -0.12, "asymmetry": 0.0, "isotope": "45Sc", "quadrupole_coupling_size_MHz": 0.632, "highest_NQR_line_MHz": 0.135}, "Ag": {"Vzz_1e21_V_per_m2": 1.75, "asymmetry": 0.0}, "In": {"Vzz_1e21_V_per_m2": 11.1, "asymmetry": 0.01, "Vzz_axis": "at right angles to c", "isotope": "115In", "quadrupole_coupling_size_MHz": 208, "highest_NQR_line_MHz": 34.7}}}, "structure": {"cell": {"a": 4.415, "c": 4.309}, "sites": [["Sc", "1a", 0, 0, 0], ["Ag", "1c", 0.5, 0.5, 0], ["In", "2e", 0, 0.5, 0.5]], "relaxed_in": "r²SCAN", "starting_structure": "a calculated one from the Alexandria database"}, "ground_state": {"method": "r²SCAN", "program": "dft", "energy_above_hull_meV_per_atom": 29, "magnetic_order": "none"}, "notes_on_the_results": {"notes": ["Among the atoms of In, Vzz lies along 2 different directions.", "By Löwdin's projections, In's p orbital along the axis of Vzz holds 0.68 electrons, and the two across it 0.87 each on average. These counts move charge from anions to cations, so they compare only between sites with like neighbours, and to about 0.03 electron. In our tests an imbalance of under 0.2 electron followed the gradient poorly.", "At Sc and Ag, a coarser mesh of k-points may change the gradient by up to a quarter, or by 0.04 × 10²¹ V/m² where it is small."]}, "run_times": {"this_property": ["r²SCAN single point with electric field gradients (4 atoms, 11,664 k-points): 18 s on 16 vCPUs (AMD EPYC).", "r²SCAN single point with electric field gradients (4 atoms, 4,394 k-points): 24 s on 4 vCPUs (AMD EPYC).", "r²SCAN single point (4 atoms, 2,420 k-points): 19 s on 4 vCPUs (AMD EPYC).", "Together these used 7.7 vCPU-minutes."]}}